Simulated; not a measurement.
{"film": "amorphous In–Ga oxide (In:Ga = 2:1)", "defect": "one added H", "method": "Plane-wave PAW DFT in VASP 6.6.1, with the potentials In_d, Ga_d_GW, Zn, O and H, at 450 eV, in a periodic amorphous cell of about 72 metal atoms, made self-consistent at the one k-point (¼, ¼, ¼). Each run begins with a rough one in PBEsol, which in a charged cell gives a BRMIX warning, as it starts from neutral atoms. Every run is a single point at a structure that r²SCAN relaxed in our DFT code, in a cell that a learned potential had quenched. A defect's structure is a minimum from a search about one site. It needn't be the lowest there, nor its charge the stable one. The cell has one defect for about 100 O, and a uniform background cancels any charge. Its O are matched to the perfect film's by the least movement, which also names any vacant site, and a distance from the defect is from the nearest of that site and its H. r²SCAN and LAK are meta-GGAs, and HSE06 is a screened hybrid. A quadrupole coupling, as NMR sees it, is C_Q = eQV_zz/h, where V_zz is the largest principal value in size of the electric field gradient at the nucleus, with the atoms at rest and no spin. η is that tensor's asymmetry, from 0 to 1, and near 1 the sign of C_Q means little. Q is 2.85783 for ²H, −25.58 for ¹⁷O, 772 for ¹¹⁵In, 107 for ⁷¹Ga and 122 for ⁶⁷Zn, in mb (Pyykkö, Mol. Phys. 116, 1328, 2018), the last good to 8%. The cores are frozen, so their polarisation is left out. The atoms described are any H, any hydroxyl's O, the nearest metal to any H on metal and, where electrons are trapped, the nearby metal or pair of metals whose spheres gain most s electrons in r²SCAN. Beside an H, those must also match the metals that hold the electrons in our DFT code. If that leaves no O or no metal, the most changed one is added, which is that within 4 Å whose 1s level the defect moves most, up or down. In, Ga and Zn count as bonded to O within 2.65, 2.35 and 2.5 Å, and to H within 2.45, 2.2 and 2.25, and H to O within 1.3.", "film's_making": "The film is modelled by 8 cubic, periodic and stoichiometric cells of 180 atoms, with no surface and no hydrogen of their own. A learned potential cooled each from a melt, at 10 K/ps from 1,900 to 700 K, at no pressure. r²SCAN relaxed the cells to zero pressure, though a cube keeps a shear stress of about 1 GPa, and aged them: it put a vacancy (neutral, and +2) or a proton at each O, or a hydride beside each metal atom, relaxed, undid that and relaxed again, and kept any form that was over 0.04 eV lower with no O–O or metal–metal bond. A wider search can still find lower ones. A sputtered or ALD film isn't made so, and its structure may differ.", "known_errors": "Against PySCF's r²SCAN with all electrons in 11 small molecules, the gradients at In, Ga and Zn were on average 10 to 12% too small with the usual potentials, and 2 to 4% with semicore ones, which free the next s and p shells. With either they were about 4% too small at O, and 3% too large at H. In four cells of amorphous InGaZnO₄, semicore potentials raised In's by 10%, Ga's by 9% and Zn's by 4%. No value here is corrected for that. In five defects' cells with the usual potentials, a cutoff of 600 eV or four k-points moved an element's in r²SCAN by under 1% on average. No larger cell was tried, and no second code has repeated a film.", "lab_check": "Against seven measured couplings of Zn, Ga and O in crystalline oxides and hydroxides, r²SCAN's median miss was 20%, which misses our bar of 15%, LAK's 20% and HSE06's 18%. r²SCAN's were 20 to 26% too small at three Ga, 43% at the one Zn, and up to 17% too large at three O. With semicore potentials, which we tried afterwards, its median miss was 18%. We found none at In or H, or in a film.", "series": "Quadrupole couplings: added H atoms in amorphous In–Ga oxide (In:Ga = 2:1)", "cell": {"name": "cell 8, site 146", "atoms_with_no_defect": "In48 Ga24 O108", "side_Å": 13.11, "film's_density_g/cm³": 6.44}, "charge": "+1", "hydrogen_is": "a hydroxyl", "atoms_within_4_Å_of_the_defect_or_described_below,_by_their_numbers_in_this_cell,_xyz_in_Å": "H 180: 0.00 0.00 0.00; O 146: 0.26 0.20 0.95; O 149: 0.48 -0.28 -1.46; In 30: 2.09 0.86 -0.39; O 173: -1.50 -1.77 0.06; In 9: -0.36 -1.67 1.89; In 5: 0.26 -2.39 -1.36; In 41: -2.75 0.03 -0.33; In 37: -0.39 1.84 2.07; O 126: -2.21 1.80 0.77; In 36: -0.20 1.28 -2.71; O 161: 1.34 -2.67 0.61; O 97: 1.19 2.40 -1.52; O 111: 3.08 -0.35 0.92; O 118: 1.88 2.38 1.13; O 159: -1.46 -0.09 3.07; O 164: -1.91 2.22 -1.80; O 84: -2.88 -0.80 -2.23; O 160: 1.11 -1.45 3.44; Ga 57: 3.07 -2.20 1.11; Ga 54: -1.70 3.55 -0.51; O 72: 1.01 1.17 3.67; In 47: 2.67 0.09 2.96; O 170: -0.61 3.80 1.03", "nuclei": [{"nucleus": "²H of atom 180", "is": "a hydroxyl's H", "neighbours_(and_how_many_O_each_metal_has)": "nearest O at 1.006 and 1.57 Å; its O has In at 2.09 Å (7 O), In at 2.19 Å (6 O), In at 2.36 Å (6 O)", "C_Q_MHz": {"r²SCAN": 0.174, "LAK": 0.17, "HSE06": 0.175}, "η": {"r²SCAN": 0.06, "LAK": 0.06, "HSE06": 0.05}}, {"nucleus": "¹⁷O of atom 146", "is": "a hydroxyl's O", "neighbours_(and_how_many_O_each_metal_has)": "In at 2.09 Å (7 O), In at 2.19 Å (6 O), In at 2.36 Å (6 O); H at 1.006 Å", "from_the_defect_Å": 1.01, "in_the_perfect_film": "In at 2.07 Å (7 O), In at 2.20 Å (6 O), In at 2.22 Å (6 O), In at 2.44 Å (6 O)", "moved_from_there_Å": 0.45, "in_the_perfect_film_in_r²SCAN": {"C_Q_MHz": -0.82, "η": 0.63}, "C_Q_MHz": {"r²SCAN": -4.42, "LAK": -4.7, "HSE06": -4.41}, "η": {"r²SCAN": 0.73, "LAK": 0.66, "HSE06": 0.74}}, {"nucleus": "¹¹⁵In of atom 30", "is": "the most changed metal within 4 Å", "neighbours": "O at 2.04, 2.11, 2.16, 2.16, 2.25 and 2.36 Å; nearest metal In at 3.29 Å", "from_the_defect_Å": 2.29, "in_the_perfect_film": "O at 2.03, 2.12, 2.18, 2.19, 2.22 and 2.28 Å; nearest metal Ga at 3.18 Å", "moved_from_there_Å": 0.27, "in_the_perfect_film_in_r²SCAN": {"C_Q_MHz": -241, "η": 0.62}, "C_Q_MHz": {"r²SCAN": 294, "LAK": 292, "HSE06": 307}, "η": {"r²SCAN": 0.89, "LAK": 0.9, "HSE06": 0.9}}], "other_atoms_within_4_Å": {"columns": "the atom (and its neighbours), its distance from the defect in Å, C_Q in MHz in the perfect film in r²SCAN, the same here in r²SCAN, LAK and HSE06, and η here in r²SCAN", "rows": ["O 149 (In3, was In3Ga) 1.57 3.30 3.61 3.42 3.83 0.82", "O 173 (In4) 2.32 -1.98 -2.51 -2.43 -2.60 0.64", "In 9 (6 O) 2.55 215 231 228 243 0.31", "In 5 (6 O, was 5 O) 2.76 272 270 267 284 0.29", "In 41 (5 O, was 6 O) 2.77 -250 -286 -284 -301 0.51", "In 37 (7 O) 2.80 -248 244 242 255 0.41", "O 126 (In3Ga) 2.95 -2.43 3.31 3.17 3.48 0.88", "In 36 (6 O) 3.00 247 191 189 200 0.65", "O 161 (In3Ga) 3.04 -2.61 -2.57 -2.41 -2.67 0.72", "O 97 (In4) 3.08 1.91 1.29 1.09 1.48 0.63", "O 111 (In2Ga) 3.23 3.57 3.68 3.40 3.87 0.42", "O 118 (In3Ga) 3.24 -2.61 -2.39 -2.25 -2.49 0.70", "O 159 (In4) 3.40 -1.71 -1.36 -1.21 -1.51 0.39", "O 164 (In2Ga, was In3Ga) 3.43 4.65 4.89 4.69 5.05 0.16", "O 84 (In3) 3.73 -4.84 4.46 4.15 4.71 0.97", "O 160 (In4) 3.90 -3.70 -3.44 -3.28 -3.59 0.79", "Ga 57 (4 O) 3.93 16.1 14.0 14.1 14.4 0.39", "Ga 54 (5 O) 3.97 -10.4 -15.8 -16.0 -16.4 0.39", "O 72 (In4) 3.98 1.00 1.21 1.09 1.29 0.41", "In 47 (6 O) 3.99 170 190 187 198 0.71", "O 170 (In3Ga) 3.99 -2.51 -1.96 -1.90 -1.99 0.53"]}, "run_times": ["r²SCAN ground state, with core levels and field gradients, in VASP, 2 runs (180 to 181 atoms): 626 to 670 s each on 16 vCPUs (Intel Xeon).", "LAK ground state, with core levels and field gradients, in VASP (181 atoms): 1,210 s on 16 vCPUs (AMD EPYC).", "HSE06 ground state, with core levels and field gradients, in VASP (181 atoms): 2,243 s on 16 vCPUs (AMD EPYC)."]}